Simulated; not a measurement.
{"formula": "Pt2AuZn6", "space_group": "Immm", "property": "orbital make-up of the electronic states", "method": {"name": "r²SCAN, with Löwdin's projections of the states", "program": "our DFT code", "known_error": "In our tests on 61 crystals, our DFT code and VASP agreed within 0.05 eV on a centre and 1 point on a share nine times in ten, but another choice of orbitals often changes a share by 10 to 60% of itself, and typically moves a centre by 0.1 eV, or by 0.3 for an early metal's d and 0.7 for a metal's p."}, "notes": ["Our DFT code projects the states on free atoms' orbitals, made orthogonal by Löwdin's method, and our own script averages over energy, so counts and shares are approximate.", "A shell's centre is the mean energy of the middle 80% of its filled states, over all its element's atoms, and its marks are the means around their 10% and 90% points. Its count includes its share of the bonds, so a formally empty shell has one too.", "In our tests against measurement (in arXiv:1505.05245 and arXiv:2007.11150), r²SCAN put the d states of Zn and Cd 1.6 to 3.2 eV too high.", "Energies are from the Fermi level, and states are counted down to −12 eV, or −17 for Zn 3d. A shell may have gaps between its marks, so its centre is a mean and needn't be a level. Weight in a distant band can pull a mark far out, and the centre too.", "Densities of states are of both spins, and are converged to about 5%, except beside narrow peaks and in dips. Those at the Fermi level are averaged over about 0.1 eV, so beside a steep edge they take in its tail.", "These states are calculated without spin–orbit coupling, which would split Au 5d and Pt 5d."], "caution": "Some of these results are doubtful; see the notes after them.", "values": {"filled_shells": {"Pt 5d": {"electrons_per_atom": 9.5, "centre_eV": -3.32, "lower_mark_eV": -5.8, "upper_mark_eV": -2.2}, "Au 5d": {"electrons_per_atom": 9.8, "centre_eV": -5.08, "lower_mark_eV": -7.1, "upper_mark_eV": -3.9}, "Zn 3d": {"electrons_per_atom": 10.0, "centre_eV": -7.3, "lower_mark_eV": -7.7, "upper_mark_eV": -6.5}}, "states_at_the_fermi_level_per_eV_per_atom": 0.28, "mean_states_per_eV_per_atom_in_ranges_from_the_fermi_level": {"−1.5 to 0 eV": 0.28, "−0.3 to 0 eV": 0.28, "0 to 0.3 eV": 0.3, "0 to 1.5 eV": 0.32}, "shares_at_the_fermi_level_percent": {"Pt 5d": 12, "Zn 3d": 2, "Au 5d": 2, "the rest": 84}, "states_at_the_fermi_level_per_eV_per_atom_of_its_element": {"Pt 5d": 0.16, "Au 5d": 0.043, "Zn 3d": 0.008}}, "structure": {"cell": {"a": 4.309, "b": 6.402, "c": 11.232}, "sites": [["Pt", "4i", 0, 0, 0.3322], ["Au", "2a", 0, 0, 0], ["Zn", "4h", 0, 0.2663, 0.5], ["Zn", "8l", 0, 0.2841, 0.1721]], "relaxed_in": "r²SCAN", "starting_structure": "a calculated one from the Alexandria database"}, "ground_state": {"method": "r²SCAN", "program": "our DFT code", "energy_above_hull_meV_per_atom": 90, "magnetic_order": "none"}, "notes_on_the_results": {"notes": ["Within 1.5 eV of the Fermi level the density of states, per eV and atom and averaged over about 0.1 eV, is highest (0.34) at +0.45 eV. Within 1.5 eV of the Fermi level it is lowest (0.26) at −1.10 eV.", "The rest of the states lies in shells that aren't named, such as most elements' outer s, or in no orbital, as between the atoms. At the Fermi level it is so large that the named shells are a poor description. Most metals' empty p shells aren't projected on, so their neighbours' counts and shares take in part of that weight."]}, "run_times": {"this_property": ["Our DFT code, r²SCAN single point with density of states (9 atoms, 9×9×9 k-mesh, 16×16×16 k-mesh for the density of states): 65 s on 16 vCPUs (Intel Xeon)."]}}